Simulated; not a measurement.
{"series": "Ions by the loss of X from Ge(OMe)X2, in the gas", "what_changes": "the ligand X", "about": "These values are gathered from the members' own records, and the series may have further members that aren't given here. A pair of members is compared in the methods that have both. The methods disagree on it if two put it in opposite orders, each by more than any stated margin, and it's otherwise too close to tell if one is within that margin. Signs are counted likewise. A percentage is null where the mean size is within the margin. Agreement between methods doesn't show that they're right.", "quantities": [{"quantity": "the threshold at 0 K of dissociative attachment, with the electron on what is lost, in eV", "methods_and_checks": ["A threshold is the least energy that an electron has to bring for the parts at rest, with no barrier or resonance calculated, and a negative one means that the step gives out energy. Single points in PySCF, in a triple-zeta basis with diffuse functions (quadruple zeta for CCSD(T)), on ωB97X-D3(BJ) structures, with a shared spin–orbit shift and, unless the value is vertical, zero-point energy. A member may never have been made. Each ion has the lowest form that any start reached. Other isomers weren't searched for, and may lie lower. Thresholds of attachment aren't checked against measurements."], "members": [{"member": "e⁻ + GeH2(OMe) → GeH(OMe) + H⁻ (X = H)", "ωB97M-V": 0.93, "PBE0-D3(BJ)": 1.19, "r²SCAN-D4": 1.21, "B2GP-PLYP-D3(BJ)": 1.2, "CCSD(T)": 1.03}, {"member": "e⁻ + GeMe2(OMe) → GeMe(OMe) + CH3⁻ (X = Me)", "ωB97M-V": 1.43, "PBE0-D3(BJ)": 1.67, "r²SCAN-D4": 1.64, "B2GP-PLYP-D3(BJ)": 1.55, "CCSD(T)": 1.47}, {"member": "e⁻ + GeCl2(OMe) → GeCl(OMe) + Cl⁻ (X = Cl)", "ωB97M-V": -1.8, "PBE0-D3(BJ)": -1.58, "r²SCAN-D4": -1.52, "B2GP-PLYP-D3(BJ)": -1.71, "CCSD(T)": -1.74}], "agreement": {"margin": 0.05, "all methods": {"on_each_member's_sign": {"agree": 3, "disagree": 0}, "on_each_pair's_order": {"agree": 3, "disagree": 0}}, "PBE0-D3(BJ) against ωB97M-V": {"on_each_member's_sign": {"agree": 3, "disagree": 0}, "on_each_pair's_order": {"agree": 3, "disagree": 0}, "mean_difference": 0.24, "mean_absolute_difference_as_percent_of_the_mean_size": 17.3, "mean_absolute_difference_in_changes_between_members_as_percent_of_their_mean_size": 1.2}, "r²SCAN-D4 against ωB97M-V": {"on_each_member's_sign": {"agree": 3, "disagree": 0}, "on_each_pair's_order": {"agree": 3, "disagree": 0}, "mean_difference": 0.257, "mean_absolute_difference_as_percent_of_the_mean_size": 18.5, "mean_absolute_difference_in_changes_between_members_as_percent_of_their_mean_size": 2.2}, "B2GP-PLYP-D3(BJ) against ωB97M-V": {"on_each_member's_sign": {"agree": 3, "disagree": 0}, "on_each_pair's_order": {"agree": 3, "disagree": 0}, "mean_difference": 0.16, "mean_absolute_difference_as_percent_of_the_mean_size": 11.5, "mean_absolute_difference_in_changes_between_members_as_percent_of_their_mean_size": 5.6}, "CCSD(T) against ωB97M-V": {"on_each_member's_sign": {"agree": 3, "disagree": 0}, "on_each_pair's_order": {"agree": 3, "disagree": 0}, "mean_difference": 0.0667, "mean_absolute_difference_as_percent_of_the_mean_size": 4.8, "mean_absolute_difference_in_changes_between_members_as_percent_of_their_mean_size": 1.9}}}, {"quantity": "the threshold at 0 K of dissociative ionisation, in eV", "methods_and_checks": ["A threshold is the least energy that an electron has to bring for the parts at rest, with no barrier or resonance calculated, and a negative one means that the step gives out energy. Single points in PySCF, in a triple-zeta basis with diffuse functions (quadruple zeta for CCSD(T)), on ωB97X-D3(BJ) structures, with a shared spin–orbit shift and, unless the value is vertical, zero-point energy. A member may never have been made. Each ion has the lowest form that any start reached. Other isomers weren't searched for, and may lie lower. The check that follows covers only the members that are marked as within it. On 16 measured thresholds of dissociative ionisation (of halomethanes, three hydrides and three carbonyls), ωB97M-V is off by a mean of 0.25 eV (2.1%), which passes the limit of 3% that was set beforehand, as do its trends."], "members": [{"member": "e⁻ + GeH2(OMe) → GeH(OMe)⁺ + H + 2 e⁻ (X = H)", "ωB97M-V": 10.47, "PBE0-D3(BJ)": 10.44, "r²SCAN-D4": 10.49, "B2GP-PLYP-D3(BJ)": 10.39, "CCSD(T)": 10.57}, {"member": "e⁻ + GeMe2(OMe) → GeMe(OMe)⁺ + CH3 + 2 e⁻ (X = Me)", "ωB97M-V": 9.73, "PBE0-D3(BJ)": 9.72, "r²SCAN-D4": 9.58, "B2GP-PLYP-D3(BJ)": 9.67, "CCSD(T)": 9.83}, {"member": "e⁻ + GeCl2(OMe) → GeCl(OMe)⁺ + Cl + 2 e⁻ (X = Cl)", "ωB97M-V": 11.48, "PBE0-D3(BJ)": 11.48, "r²SCAN-D4": 11.5, "B2GP-PLYP-D3(BJ)": 11.43, "CCSD(T)": 11.51}], "agreement": {"margin": 0.05, "all methods": {"on_each_member's_sign": {"agree": 3, "disagree": 0}, "on_each_pair's_order": {"agree": 3, "disagree": 0}}, "PBE0-D3(BJ) against ωB97M-V": {"on_each_member's_sign": {"agree": 3, "disagree": 0}, "on_each_pair's_order": {"agree": 3, "disagree": 0}, "mean_difference": -0.0133, "mean_absolute_difference_as_percent_of_the_mean_size": 0.1, "mean_absolute_difference_in_changes_between_members_as_percent_of_their_mean_size": 1.7}, "r²SCAN-D4 against ωB97M-V": {"on_each_member's_sign": {"agree": 3, "disagree": 0}, "on_each_pair's_order": {"agree": 3, "disagree": 0}, "mean_difference": -0.0367, "mean_absolute_difference_as_percent_of_the_mean_size": 0.6, "mean_absolute_difference_in_changes_between_members_as_percent_of_their_mean_size": 9.7}, "B2GP-PLYP-D3(BJ) against ωB97M-V": {"on_each_member's_sign": {"agree": 3, "disagree": 0}, "on_each_pair's_order": {"agree": 3, "disagree": 0}, "mean_difference": -0.0633, "mean_absolute_difference_as_percent_of_the_mean_size": 0.6, "mean_absolute_difference_in_changes_between_members_as_percent_of_their_mean_size": 1.7}, "CCSD(T) against ωB97M-V": {"on_each_member's_sign": {"agree": 3, "disagree": 0}, "on_each_pair's_order": {"agree": 3, "disagree": 0}, "mean_difference": 0.0767, "mean_absolute_difference_as_percent_of_the_mean_size": 0.7, "mean_absolute_difference_in_changes_between_members_as_percent_of_their_mean_size": 4.0}}}, {"quantity": "the threshold at 0 K of dissociative attachment, with the electron on what remains, in eV", "methods_and_checks": ["A threshold is the least energy that an electron has to bring for the parts at rest, with no barrier or resonance calculated, and a negative one means that the step gives out energy. Single points in PySCF, in a triple-zeta basis with diffuse functions (quadruple zeta for CCSD(T)), on ωB97X-D3(BJ) structures, with a shared spin–orbit shift and, unless the value is vertical, zero-point energy. A member may never have been made. Each ion has the lowest form that any start reached. Other isomers weren't searched for, and may lie lower. Thresholds of attachment aren't checked against measurements."], "members": [{"member": "e⁻ + GeH2(OMe) → GeH(OMe)⁻ + H (X = H)", "ωB97M-V": 1.12, "PBE0-D3(BJ)": 1.08, "r²SCAN-D4": 1.12, "B2GP-PLYP-D3(BJ)": 1.15, "CCSD(T)": 1.15}, {"member": "e⁻ + GeMe2(OMe) → GeMe(OMe)⁻ + CH3 (X = Me)", "ωB97M-V": 1.16, "PBE0-D3(BJ)": 1.16, "r²SCAN-D4": 1.0, "B2GP-PLYP-D3(BJ)": 1.17, "CCSD(T)": 1.15}, {"member": "e⁻ + GeCl2(OMe) → GeCl(OMe)⁻ + Cl (X = Cl)", "ωB97M-V": 1.02, "PBE0-D3(BJ)": 1.1, "r²SCAN-D4": 1.16, "B2GP-PLYP-D3(BJ)": 1.05, "CCSD(T)": 1.0}], "agreement": {"margin": 0.05, "all methods": {"on_each_member's_sign": {"agree": 3, "disagree": 0}, "on_each_pair's_order": {"agree": 0, "disagree": 2, "too_close_to_tell": 1}}, "PBE0-D3(BJ) against ωB97M-V": {"on_each_member's_sign": {"agree": 3, "disagree": 0}, "on_each_pair's_order": {"agree": 1, "disagree": 0, "too_close_to_tell": 2}, "mean_difference": 0.0133, "mean_absolute_difference_as_percent_of_the_mean_size": 3.6, "mean_absolute_difference_in_changes_between_members_as_percent_of_their_mean_size": 85.7}, "r²SCAN-D4 against ωB97M-V": {"on_each_member's_sign": {"agree": 3, "disagree": 0}, "on_each_pair's_order": {"agree": 0, "disagree": 1, "too_close_to_tell": 2}, "mean_difference": -0.00667, "mean_absolute_difference_as_percent_of_the_mean_size": 9.1, "mean_absolute_difference_in_changes_between_members_as_percent_of_their_mean_size": 214.3}, "B2GP-PLYP-D3(BJ) against ωB97M-V": {"on_each_member's_sign": {"agree": 3, "disagree": 0}, "on_each_pair's_order": {"agree": 2, "disagree": 0, "too_close_to_tell": 1}, "mean_difference": 0.0233, "mean_absolute_difference_as_percent_of_the_mean_size": 2.1, "mean_absolute_difference_in_changes_between_members_as_percent_of_their_mean_size": 14.3}, "CCSD(T) against ωB97M-V": {"on_each_member's_sign": {"agree": 3, "disagree": 0}, "on_each_pair's_order": {"agree": 2, "disagree": 0, "too_close_to_tell": 1}, "mean_difference": 0.0, "mean_absolute_difference_as_percent_of_the_mean_size": 1.8, "mean_absolute_difference_in_changes_between_members_as_percent_of_their_mean_size": 35.7}}}]}